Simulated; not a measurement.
{"formula": "LiCu2Ge", "space_group": "Fm-3m", "property": "Bader charges", "method": {"name": "r²SCAN, with Bader's analysis of the density", "program": "our DFT code", "known_error": "In our tests on over 100 crystals, our DFT code's and VASP's mean charges of an element differed by 0.01 e in the median, and by about 0.3 e at most, in perchlorates, where our DFT code's match a calculation with all the electrons."}, "notes": ["A Bader charge is not an oxidation state: in a salt it's usually smaller, and in an alloy it also counts how the atoms share the space.", "Our own script averages the atoms' charges, and gives any maximum of the density on a bond between two like atoms of a non-metal or metalloid to those atoms.", "Electrons between the atoms, as in an electride, count as an atom's unless the density has a maximum there."], "caution": "The crystal's structure or ground state is in some doubt; see the notes after the results.", "structure": {"cell": {"a": 5.834}, "sites": [["Li", "4a", 0, 0, 0], ["Cu", "8c", 0.25, 0.25, 0.25], ["Ge", "4b", 0.5, 0.5, 0.5]], "relaxed_in": "r²SCAN", "starting_structure": "a measured one from the Crystallography Open Database"}, "values": {"mean_charges_e": {"Li": 0.85, "Cu": -0.18, "Ge": -0.48}, "mean_basin_volumes_Å3": {"Li": 3.0, "Cu": 14.3, "Ge": 17.9}}, "ground_state": {"method": "r²SCAN", "program": "our DFT code", "energy_above_hull_meV_per_atom": 16, "magnetic_order": "none"}, "notes_on_the_results": {"notes": ["The remaining notes are on the crystal's structure and ground state.", "Learned potentials relaxed some other structures of this formula and put them higher, and DFT didn't calculate them, so one may still be lower."]}, "run_times": {"this_property": ["Our DFT code, r²SCAN single point with Bader charges (4 atoms, 16×16×16 k-mesh): 9 s on 4 vCPUs (AMD EPYC)."]}}